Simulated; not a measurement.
{"formula": "Hf5Co4", "space_group": "C2/m", "property": "relaxed structure and formation energy", "method": {"name": "r²SCAN", "program": "our DFT code", "known_error": "On alloys and other crystals with few anions or none in our tests, it missed measured formation enthalpies by 0.05 eV per atom and volumes by 1.5% on average. Its competing phases and elements may have used any of our builds. Put on one zero, their energies agreed within 0.13 meV per atom in nine of ten, but about one magnetic run in fifty ended in another state."}, "notes": ["A learned potential took the relaxation's first steps, and DFT finished it. No distortion of lower symmetry was looked for, except any that an order of spins or orbitals brings, so the crystal may be unstable against one.", "The values with spin–orbit coupling rest on a further run, with no atom moved. All the others leave it out. In our tests on six compounds, our DFT code and VASP differed by 0.01 eV per atom on average in the coupling's effect on the formation energy.", "The hull is built from a list of measured and predicted phases of these elements, in the same method. Most of those were relaxed by a learned potential and then loosely by DFT, which in a few left the potential's cell as it was.", "In our tests the cohesive energies of 22 transition metals missed by 0.4 eV per atom on average, and a compound carries its elements' errors in proportion.", "The states at the Fermi level are averaged over about 0.1 eV.", "A label such as Hf1 counts that element's sites, in the structure's order.", "The formation energy is relative to hcp Hf and ferromagnetic fcc Co (lower in r²SCAN than its usual form).", "Our list of phases has no other structure of this formula, so none was compared.", "r²SCAN puts the magnetic metals Cr, Fe and Co too low in energy beside many of their compounds, so one that has been made can seem unstable, most of all where that element is among its competing phases. In our tests, the formation energies of CoSb, Co₂P, Zr₂Co, HfCo₂, FeGe, FeSi and Cr₃Si lay about 0.1 to 0.2 eV per atom above measured ones, but those of Pt's alloys with Cr or Fe (CrPt₃, FePt, FePt₃ and Fe₃Pt) lay about as far below."], "structure": {"cell": {"a": 9.278, "b": 4.095, "c": 8.416, "beta": 111.58}, "sites": [["Hf", "2a", 0, 0, 0], ["Hf", "4i", 0.1126, 0, 0.4004], ["Hf", "4i", 0.2445, 0, 0.8207], ["Co", "4i", 0.3811, 0, 0.3822], ["Co", "4i", 0.4494, 0, 0.1457]], "relaxed_in": "r²SCAN", "before_relaxation": {"source": "a calculated one from the Alexandria database", "space_group": "C2/m", "cell": {"a": 9.419, "b": 4.051, "c": 8.507, "beta": 111.53}, "sites": [["Hf", "2a", 0, 0, 0], ["Hf", "4i", 0.1126, 0, 0.3997], ["Hf", "4i", 0.2426, 0, 0.8203], ["Co", "4i", 0.3804, 0, 0.3834], ["Co", "4i", 0.4538, 0, 0.1486]]}}, "values": {"formation_energy_eV_per_atom": -0.19, "energy_above_hull_meV_per_atom": 176, "cohesive_energy_eV_per_atom": 5.83, "band_gap_eV": 0.0, "states_at_fermi_level_per_eV_per_atom": 0.76, "unenhanced_sommerfeld_coefficient_mJ_per_K2_per_mol_of_atoms": 1.8, "density_g_per_cm3": 12.6, "volume_Å3_per_atom": 16.52, "magnetic_order": "none", "formation_energy_with_spin_orbit_eV_per_atom": -0.201, "band_gap_with_spin_orbit_eV": 0.0, "states_at_fermi_level_with_spin_orbit_per_eV_per_atom": 0.76, "dimensions_of_bonding": 3, "is_polar": false, "nearest_neighbours_Å": {"Co–Co": 2.3, "Hf–Co": 2.52}, "neighbours": {"Hf1": "4 Co at 2.52 Å and 8 Hf (4 at 3.08, 2 at 3.14 and 2 at 3.15 Å) [distorted icosahedron]", "Hf2": "7 Co at 2.55 to 2.95 Å and 8 Hf at 3.12 to 3.35 Å", "Hf3": "6 Co at 2.65 to 2.81 Å and 9 Hf at 3.08 to 3.62 Å", "Co1": "2 Co at 2.30 and 2.36 Å and 7 Hf at 2.55 to 2.93 Å", "Co2": "1 Co at 2.30 Å and 8 Hf at 2.52 to 2.95 Å [1 more Co at 2.93 Å]"}, "lowest_mixture_of_other_formulas": [{"formula": "HfCo", "space_group": "Pm-3m", "share_of_atoms": 0.889, "formation_energy_eV_per_atom": -0.412, "structure_is_from": "the Materials Project"}, {"formula": "Hf", "share_of_atoms": 0.111}], "energy_above_that_mixture_meV_per_atom": 176}, "notes_on_the_results": {"notes": ["The relaxed crystal is itself among the listed phases, one from Alexandria.", "No lower state came from starting with parallel or opposed spins."]}, "run_times": {"relaxation_and_ground_state": ["The learned potential PET-OMat, first guess at the structure, which DFT may not use (9 atoms): 7 s on 4 vCPUs (Intel Xeon).", "Our DFT code, r²SCAN single point, 3 runs (9 atoms): from 20 s (72 k-points, spin-polarised) to 50 s (320 k-points, light settings) on 4 vCPUs, summing to 1.9 min.", "Our DFT code, r²SCAN single point, 9 runs: from 13 s (9 atoms, 675 k-points) to 39 s (18 atoms, 160 k-points, spin-polarised, light settings) on 16 vCPUs, summing to 3.8 min.", "Our DFT code, r²SCAN relaxation (9 atoms, 240 k-points, 7 steps): 32 s on 16 vCPUs (Intel Xeon).", "Our DFT code, r²SCAN single point with band energies (9 atoms, 288 k-points, bands at 432 k-points): 19 s on 16 vCPUs (AMD EPYC).", "Our DFT code, r²SCAN single point with density of states (9 atoms, 144 k-points, 1,152-point k-mesh for the density of states): 11 s on 16 vCPUs (AMD EPYC).", "Our DFT code, r²SCAN+SOC single point with density of states (9 atoms, 144 k-points, 1,152-point k-mesh for the density of states): 1.8 min on 16 vCPUs (Intel Xeon).", "Together these used 1.9 vCPU-hours."]}}